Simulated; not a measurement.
{"material": "amorphous La₀.₇Zr₀.₃O₁.₆₅ on 4H-SiC", "family": "amorphous insulators on GaN and silicon carbide", "design": {"channel": "4H-SiC", "host": "La", "guest": "Zr", "share": 0.3, "nitrogen": 0}, "what": "one cell of amorphous La₀.₇Zr₀.₃O₁.₆₅", "formula": "La26Zr11O61", "method": "Quenched from the melt with the learned potential PET-MAD, which also gave the vibrations, and relaxed with its cell in r²SCAN (our DFT code). The gap with vibrations is from one snapshot, so its difference from the gap at rest is noisy. A gap is at Γ. It passes over one filled level for every 20 anions, and up to as many empty ones that are spread over fewer than ten atoms. The optical permittivity is from r²SCAN in VASP.", "check_against_measurements": {"summary": "Barriers for holes were compared with 18 photoemission values from three groups, mostly of simple oxides on GaN. A change of insulator within one group's values was 0.63 eV off, against 1.03 eV for predicting no change, but among the metal oxides alone it was hardly better than predicting no change. Barriers for electrons failed the same check (1.6 eV off, no better than no change), and oxynitrides, the interface's own dipole and the other properties are unchecked.", "properties": {"barrier for holes": {"bar": "missed, with an error in a change of 0.63 eV, where 0.5 was allowed and predicting no change gives 1.03", "least_change_taken_as_resolved": "0.65 eV"}}, "failed": {"barrier for electrons": "an error in a change of 1.63 eV, against a bar of 0.50 and 1.60 for predicting no change"}}, "known_limit": "Against 12 measured cases on GaN and SiC, ten of this method's conduction edges were within about 0.8 eV, as often high as low. MgO's was about 3 eV too low, and that of an oxide of Al and Ti 1.5 eV too high. So a change in the barrier for electrons between insulators was no better than predicting none.", "caveats": ["By our own rule, a cell is partly crystallised if its cations' strongest Bragg peak is over half a perfect crystal's. Glassy ones have 0.15 to 0.4 of it, and some lie between.", "The hybrid's gaps of these glasses can miss those of real films by about 2 eV either way. Silica's is 9.9 eV against a measured 8.9 (Afanas'ev and Stesmans, 2000), and MgO's barriers on GaN are 2.3 eV for holes and 0.1 for electrons, against a measured 1.2 and 2.8 (Supardan and colleagues, 2019)."], "quench_ps": 13.8, "partly_crystallised": false, "density_g_cm3": 5.973, "optical_permittivity_zz": 4.395, "gap_ev": {"r2scan": 4.215, "hse06": 5.218, "dielectric_dependent_pbe0": 5.769, "dielectric_dependent_pbe0_with_vibrations": 5.26}, "cations": {"La": {"anions_around": 6.692, "median_bond_angstrom": 2.49}, "Zr": {"anions_around": 5.818, "median_bond_angstrom": 2.089}}, "largest_force_left_ev_angstrom": 0.025, "structure_from_learned_potential": {"lattice_angstrom": [[11.566, 0.0, 0.0], [0.0, 11.566, 0.0], [0.0, 0.0, 11.566]], "sites_fractional": [["La", 0.0954, 0.5724, 0.5623], ["La", 0.1601, 0.6459, 0.0864], ["La", 0.9877, 0.7519, 0.8093], ["Zr", 0.0643, 0.9553, 0.0089], ["Zr", 0.4097, 0.8304, 0.0926], ["O", 0.8715, 0.3816, 0.1134], ["O", 0.662, 0.7296, 0.4531], ["La", 0.6498, 0.9843, 0.1445], ["O", 0.7507, 0.6309, 0.0674], ["O", 0.3143, 0.5534, 0.7703], ["O", 0.5566, 0.2686, 0.3505], ["O", 0.4967, 0.1468, 0.7939], ["O", 0.4668, 0.76, 0.2742], ["La", 0.8498, 0.1379, 0.9022], ["O", 0.143, 0.726, 0.4319], ["O", 0.2544, 0.4495, 0.4929], ["O", 0.1503, 0.8109, 0.9345], ["O", 0.2371, 0.4603, 0.019], ["Zr", 0.1106, 0.1426, 0.7548], ["O", 0.3699, 0.7024, 0.5109], ["Zr", 0.4182, 0.4961, 0.0048], ["O", 0.3093, 0.8937, 0.4102], ["La", 0.4114, 0.5314, 0.5941], ["O", 0.5836, 0.7995, 0.0577], ["La", 0.6922, 0.1139, 0.4625], ["O", 0.2719, 0.5812, 0.2459], ["La", 0.3847, 0.1276, 0.9861], ["La", 0.2178, 0.3886, 0.8284], ["O", 0.2573, 0.8034, 0.1859], ["O", 0.3214, 0.2304, 0.1763], ["O", 0.0722, 0.9471, 0.4399], ["O", 0.724, 0.4536, 0.3314], ["O", 0.4134, 0.3504, 0.9067], ["O", 0.4977, 0.5122, 0.3998], ["O", 0.9935, 0.171, 0.6068], ["Zr", 0.6187, 0.3969, 0.4694], ["La", 0.7679, 0.6571, 0.61], ["O", 0.6379, 0.5004, 0.6176], ["O", 0.9844, 0.6311, 0.9826], ["O", 0.4012, 0.9199, 0.9399], ["La", 0.8533, 0.4896, 0.942], ["O", 0.0813, 0.1534, 0.2876], ["O", 0.0271, 0.8848, 0.1709], ["O", 0.2203, 0.1921, 0.8868], ["La", 0.9225, 0.0443, 0.2613], ["La", 0.6781, 0.3174, 0.1758], ["La", 0.8932, 0.3445, 0.659], ["La", 0.3244, 0.7758, 0.8067], ["O", 0.3284, 0.1552, 0.4064], ["O", 0.1947, 0.0489, 0.0725], ["La", 0.5038, 0.8617, 0.4793], ["O", 0.0149, 0.0273, 0.8518], ["O", 0.1594, 0.7438, 0.6765], ["O", 0.122, 0.3811, 0.2692], ["O", 0.8008, 0.0441, 0.7099], ["O", 0.4168, 0.9928, 0.1668], ["La", 0.3951, 0.1371, 0.6105], ["La", 0.2109, 0.9923, 0.2699], ["Zr", 0.4512, 0.1436, 0.2753], ["O", 0.3747, 0.6729, 0.0022], ["O", 0.7408, 0.2907, 0.5383], ["O", 0.4912, 0.3222, 0.5895], ["O", 0.5582, 0.0171, 0.3436], ["O", 0.9142, 0.8187, 0.6212], ["La", 0.1359, 0.2582, 0.4596], ["Zr", 0.9335, 0.9946, 0.6043], ["La", 0.5749, 0.3425, 0.7806], ["Zr", 0.8807, 0.7474, 0.1019], ["O", 0.846, 0.9899, 0.4532], ["O", 0.7551, 0.1437, 0.252], ["O", 0.7939, 0.8424, 0.2234], ["O", 0.976, 0.6528, 0.2217], ["O", 0.2244, 0.2405, 0.656], ["O", 0.0009, 0.3969, 0.4947], ["O", 0.5722, 0.5268, 0.9102], ["O", 0.547, 0.7708, 0.7906], ["O", 0.0153, 0.2823, 0.8184], ["La", 0.6214, 0.6375, 0.2746], ["La", 0.9383, 0.4687, 0.3043], ["La", 0.339, 0.4096, 0.2994], ["Zr", 0.3033, 0.717, 0.3447], ["O", 0.9122, 0.6149, 0.4665], ["O", 0.7748, 0.6725, 0.8279], ["O", 0.9603, 0.542, 0.7212], ["O", 0.3458, 0.919, 0.645], ["O", 0.1142, 0.9882, 0.6575], ["O", 0.9618, 0.1053, 0.0691], ["La", 0.6056, 0.9765, 0.786], ["La", 0.9453, 0.7901, 0.3846], ["O", 0.5681, 0.0196, 0.5897], ["La", 0.1202, 0.2531, 0.114], ["O", 0.902, 0.8584, 0.9718], ["Zr", 0.1975, 0.8692, 0.5545], ["Zr", 0.6304, 0.6893, 0.9203], ["O", 0.687, 0.0402, 0.9572], ["O", 0.5498, 0.1741, 0.1241], ["O", 0.4987, 0.4622, 0.1496], ["O", 0.7647, 0.3254, 0.8392]]}, "structure_after_r2scan": {"lattice_angstrom": [[11.974, -0.1, 0.126], [-0.1, 11.68, -0.136], [0.126, -0.136, 11.116]], "sites_fractional": [["La", 0.1266, 0.5738, 0.5601], ["La", 0.1581, 0.6539, 0.0904], ["La", 0.9826, 0.7249, 0.8008], ["Zr", 0.0526, 0.946, 0.9927], ["Zr", 0.4162, 0.8266, 0.0882], ["O", 0.8992, 0.3642, 0.1262], ["O", 0.6453, 0.7269, 0.4452], ["La", 0.6501, 0.9715, 0.1522], ["O", 0.7577, 0.6276, 0.0732], ["O", 0.2726, 0.5749, 0.7302], ["O", 0.5733, 0.2583, 0.3483], ["O", 0.4878, 0.1555, 0.8102], ["O", 0.4613, 0.7593, 0.2664], ["La", 0.8404, 0.1378, 0.9023], ["O", 0.1423, 0.7421, 0.4312], ["O", 0.2623, 0.4381, 0.4792], ["O", 0.1393, 0.8043, 0.9238], ["O", 0.2448, 0.4711, 0.0278], ["Zr", 0.1128, 0.1581, 0.7612], ["O", 0.3677, 0.6866, 0.5027], ["Zr", 0.4121, 0.5135, 0.9872], ["O", 0.3054, 0.902, 0.4113], ["La", 0.411, 0.5115, 0.5898], ["O", 0.5842, 0.7853, 0.0529], ["La", 0.6882, 0.1166, 0.4812], ["O", 0.2492, 0.5869, 0.2594], ["La", 0.3725, 0.1246, 0.9888], ["La", 0.1929, 0.4148, 0.8273], ["O", 0.2621, 0.8076, 0.1783], ["O", 0.3164, 0.2162, 0.1786], ["O", 0.0568, 0.9545, 0.4923], ["O", 0.7246, 0.4538, 0.3191], ["O", 0.4015, 0.3951, 0.8525], ["O", 0.4997, 0.4937, 0.3932], ["O", 0.9991, 0.1729, 0.6151], ["Zr", 0.6243, 0.3939, 0.4633], ["La", 0.7387, 0.6697, 0.6126], ["O", 0.6264, 0.5009, 0.6162], ["O", 0.9886, 0.6228, 0.9944], ["O", 0.4164, 0.9161, 0.9294], ["La", 0.8801, 0.4635, 0.9482], ["O", 0.081, 0.1376, 0.2866], ["O", 0.0299, 0.8796, 0.1628], ["O", 0.2048, 0.2154, 0.9049], ["La", 0.9185, 0.0337, 0.2636], ["La", 0.6892, 0.2992, 0.1619], ["La", 0.91, 0.3524, 0.6526], ["La", 0.3044, 0.7739, 0.8003], ["O", 0.3341, 0.158, 0.4133], ["O", 0.1889, 0.0327, 0.0477], ["La", 0.4977, 0.8605, 0.4801], ["O", 0.0055, 0.0189, 0.8116], ["O", 0.1442, 0.7706, 0.672], ["O", 0.1189, 0.372, 0.2666], ["O", 0.783, 0.0741, 0.7036], ["O", 0.4127, 0.9909, 0.166], ["La", 0.3876, 0.1414, 0.6246], ["La", 0.2169, 0.9965, 0.2514], ["Zr", 0.4566, 0.1434, 0.2795], ["O", 0.3591, 0.6808, 0.9904], ["O", 0.7544, 0.3036, 0.5346], ["O", 0.506, 0.3074, 0.5884], ["O", 0.5572, 0.0184, 0.3458], ["O", 0.8894, 0.8304, 0.6399], ["La", 0.145, 0.2559, 0.4558], ["Zr", 0.9191, 0.0015, 0.6224], ["La", 0.5799, 0.3464, 0.7855], ["Zr", 0.8858, 0.7416, 0.1108], ["O", 0.8401, 0.998, 0.462], ["O", 0.7587, 0.1324, 0.2377], ["O", 0.8012, 0.8496, 0.2245], ["O", 0.9699, 0.6532, 0.2389], ["O", 0.2089, 0.2781, 0.6671], ["O", 0.0154, 0.3999, 0.4962], ["O", 0.5653, 0.5472, 0.8972], ["O", 0.6251, 0.7713, 0.7708], ["O", 0.994, 0.2893, 0.8449], ["La", 0.6077, 0.6237, 0.2635], ["La", 0.9376, 0.467, 0.3121], ["La", 0.3281, 0.4137, 0.2739], ["Zr", 0.2996, 0.7258, 0.3454], ["O", 0.9135, 0.6162, 0.4982], ["O", 0.7968, 0.6157, 0.8193], ["O", 0.0232, 0.5162, 0.7404], ["O", 0.362, 0.8939, 0.6484], ["O", 0.2046, 0.0458, 0.6621], ["O", 0.9613, 0.0901, 0.0574], ["La", 0.5875, 0.973, 0.7978], ["La", 0.95, 0.7854, 0.4131], ["O", 0.5562, 0.0232, 0.5969], ["La", 0.101, 0.2474, 0.1061], ["O", 0.9016, 0.8393, 0.9627], ["Zr", 0.201, 0.8926, 0.5607], ["Zr", 0.663, 0.68, 0.9178], ["O", 0.6919, 0.0273, 0.9625], ["O", 0.5422, 0.1752, 0.1185], ["O", 0.4862, 0.4755, 0.136], ["O", 0.7375, 0.3189, 0.9113]]}, "run_times": ["r²SCAN and HSE06 on the channel's crystal in our DFT code (8 atoms): 8 s on 16 vCPUs (Intel Xeon).", "melt, quench and vibrations of the glass with PET-MAD, 6 runs (98 atoms): 1,840 to 1,894 s each on 4 vCPUs (AMD EPYC).", "r²SCAN relaxation of the glass in our DFT code, 6 runs (98 atoms): 285 to 915 s each on 16 vCPUs (AMD EPYC, Intel Xeon).", "levels of the glass in our DFT code, once with HSE06 and twice with dielectric-dependent PBE0, 6 runs (98 atoms): 290 to 583 s each on 16 vCPUs (AMD EPYC).", "melt and quench of the insulator on the channel with PET-MAD, 10 runs (270 atoms): 706 to 1,372 s each on 16 vCPUs (AMD EPYC, Intel Xeon).", "r²SCAN relaxation of the stack in our DFT code, 10 runs (366 atoms): 257 to 674 s each on 16 vCPUs (Intel Xeon)."]}